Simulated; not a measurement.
{"formula": "V4Mo2Al3", "space_group": "C2/m", "property": "magnetic ground state among collinear orders", "method": {"name": "r²SCAN", "program": "dft", "known_error": "On metals of V to Ni other than oxides and halides in our tests, it told rightly whether a magnet has a net moment or is an antiferromagnet in 82 of 96, made strong magnets' net moments 14% too large on average, and gave moments to 13 of 22 that have no magnetic order. Its competing phases and elements may have used any of our builds. Put on one zero, their energies agreed within 0.13 meV per atom in nine of ten, but about one magnetic run in fifty ended in another state."}, "notes": ["The moments are spins alone, and a site's is that within a sphere whose radius is about 0.4 of its atom's shortest bond.", "A label such as V1 counts that element's sites, in the structure's order.", "Plain r²SCAN's moments in the antiferromagnetic metals that we tested were about right where the measured ones are large, but 1 to 2 μB too high where those are about 2 μB or less. Plain r²SCAN also gives moments, small or large, to many metals that have no magnetic order."], "caution": "Some of these results are doubtful; see the notes after them.", "values": {"magnetic_order": "antiferromagnetic", "kind_of_order_is_decided_in_this_method": true, "net_moment_μB_per_formula_unit": 0.0, "site_moments_μB": {"V1": [0.43, -0.43], "V2": [1.14, -1.14], "Mo": [0.21, -0.21]}, "list_of_orders": [{"order": "the ground state's order (spins opposed in all of the V2–V2 pairs at 2.50 Å, all of the V1–V2 pairs at 2.59 Å, all of the V1–V1 pairs at 2.74 Å and all of the V2–V2 pairs at 4.41 Å)", "energy_meV_per_magnetic_atom": -11.7}, {"order": "spins opposed in all of the V2–V2 pairs at 2.50 Å, all of the V1–V2 pairs at 2.59 Å, all of the V1–V1 pairs at 2.74 Å and none of the V2–V2 pairs at 4.41 Å (0.2 to 0.7 μB on V)", "energy_meV_per_magnetic_atom": -7.0}, {"order": "spins opposed in all of the V2–V2 pairs at 2.50 Å, all of the V1–V2 pairs at 2.59 Å, none of the V1–V1 pairs at 2.74 Å and all of the V2–V2 pairs at 4.41 Å (0.2 to 0.7 μB on V)", "energy_meV_per_magnetic_atom": -6.1}, {"order": "no moments", "energy_meV_per_magnetic_atom": 0}]}, "structure": {"cell": {"a": 12.69, "b": 3.176, "c": 6.808, "beta": 107.73}, "sites": [["V", "4i", 0.2026, 0, 0.3337], ["V", "4i", 0.3252, 0, 0.9843], ["Mo", "4i", 0.451, 0, 0.6541], ["Al", "2a", 0, 0, 0], ["Al", "4i", 0.1311, 0, 0.6847]], "relaxed_in": "r²SCAN", "starting_structure": "a calculated one from the Alexandria database"}, "ground_state": {"method": "r²SCAN", "program": "dft", "energy_above_hull_meV_per_atom": 88}, "notes_on_the_results": {"notes": ["By their coarse meshes of k-points, the list's energies can be several meV off.", "Spins are opposed in all of the V2–V2 pairs at 2.54 Å and in none at 3.18 Å. The spins form alternating (100) layers, 1.8 to 4.2 Å apart. Only some starts reach its moments, and DFT often gives such a metal moments that the real one lacks, so this one's may not be real.", "This is the lowest state found from 15 collinear starts. The list's distances and energies, per magnetic atom, are from rougher runs with fewer k-points, on the structure relaxed from parallel spins. With the two compared states relaxed and with the full k-points, this state lies 18.8 meV per magnetic atom below the state without moments. The list leaves out further states, from −0.2 up. The atoms that count as magnetic here are half of the V."]}}